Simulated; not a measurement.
{"formula": "CeO2", "space_group": "Fm-3m", "property": "point defect", "of": {"defect": "interstitial Mg"}, "method": {"name": "DD-RSH-CAM supercell at one k-point, with the atoms relaxed from where r²SCAN left them after a search in PBEsol, and corrected for its size, with r²SCAN's changes of energy in a larger supercell of 117 atoms", "program": "VASP 6.6.1, with our DFT code for the band gap and the permittivities, and pydefect 0.10.1 for the correction", "known_error": "This sort of defect wasn't checked systematically, but donors' levels deeper than 0.1 eV were 0.4 eV from measured ones on average, and anion vacancies' 0.2 eV; those tests had no larger supercell and no relaxation in the hybrid. This method failed a later check on impurities of many sorts, though it would have passed without the cases in Ge. It missed 6 of 24 measured levels, and we allowed at most a fifth. With each missed one put at a band edge, it was off by 19% of the gap on average, and a guess of mid-gap by 28%. That leaves out 82 more, which it hadn't settled or hadn't been run for. Of the 17 in hosts other than Ge it missed 3, and was off by 14%, against that guess's 25%."}, "notes": ["Charges from +2 to 0 were calculated, in a supercell of 60 atoms whose images lie 10.2 Å apart. There, at one mean-value k-point, away from Γ, VASP relaxed four defect structures with PBEsol, and then, with r²SCAN, the best at each charge that the defect held. A relaxation stops, often at its first step in the second functional, once it is predicted to gain under 4 meV more in the first or 8 meV in the second, and that gain is counted. One that runs out of steps may have up to 50 meV left. The size correction (after Kumagai and Oba) uses a static permittivity of 29.", "Only its likeliest places were calculated, so a lower one may have been missed. Only the nearest neighbours are listed, so longer bonds may be left out.", "The remaining notes are on the crystal's structure and ground state.", "The gap in r²SCAN is typically 20 to 30% too narrow, by our tests."], "caution": "Some of these results are doubtful; see the notes after them.", "structure": {"cell": {"a": 5.438}, "sites": [["Ce", "4a", 0, 0, 0], ["O", "8c", 0.25, 0.25, 0.25]], "relaxed_in": "r²SCAN", "starting_structure": "a measured one from the Crystallography Open Database"}, "values": {"host_band_gap_eV": 4.95, "stable_charges": null, "transition_levels": [{"charges": "+2/+1", "above_valence_band_eV": null, "below_conduction_band_eV": null}, {"charges": "+1/0", "above_valence_band_eV": null, "below_conduction_band_eV": null}]}, "ground_state": {"method": "r²SCAN", "program": "our DFT code", "energy_above_hull_meV_per_atom": 0, "magnetic_order": "none"}, "notes_on_the_results": {"notes": ["VASP then relaxed the perfect cell and two of the defect's structures in DD-RSH-CAM, on the same lattice. The perfect cell's atoms hardly moved. The valence-band top is the perfect cell's highest level, moved by r²SCAN's step from its k-point to the true top, and the gap of 4.9 eV is DD-RSH-CAM's by our DFT code. DD-RSH-CAM's share of exact exchange falls from 100% at short range to 14% at long range, which is the inverse of the crystal's electronic permittivity, and is half way between at 0.3 Å. Where a band edge is made of f levels, DD-RSH-CAM's gap can be far too wide. In our tests of CeO₂ and ThO₂, whose f shells are empty, it is 5.0 and 7.3 eV, where HSE06 gives 3.6 and 6.1.", "The study in r²SCAN has these doubts. An electron traps itself beside it by 0.38 eV, and in the perfect crystal by 0.26 eV, so the defect hardly binds it, and the energy and levels at a charge of +1 aren't counted. The hybrid started only from its structures, so a level beside a charge of +1 isn't settled here either.", "With r²SCAN, VASP also relaxed the states that are stable or nearly so in a larger supercell, of 117 atoms whose images lie 12.8 Å apart, and corrected them likewise. That changed their energies by 0.00 eV at +2 and −0.03 eV at +1. DD-RSH-CAM wasn't run in that cell, and its energies at those charges are given the same changes.", "As the Fermi level rises through the gap, the defect's charge seems to go from +2 to +1, then 0. (+2/+1) isn't settled, and came out 3.49 eV above the valence-band top and 1.46 eV below the conduction-band bottom. (+1/0) isn't settled: at a charge of 0, a further electron may well be held like the one before it, but this method can't show by how much. It isn't known whether the defect can turn negative.", "Counting from the valence-band top, the study from r²SCAN's energies, in HSE06's gap of 3.5 eV, has (+2/+1) at 3.14 eV; (+1/0) not settled. That puts (+2/+1) 0.38 eV below HSE06's conduction-band bottom. That study's energy at a charge of +1 isn't plain r²SCAN's, whose self-interaction tends to spread a carrier. The trapped electron's energy is taken from its orbital, as calculated in the same structure without that carrier. Not all of that study's levels are settled.", "At a charge of +2, it has 8 O at 2.25 to 2.28 Å. At a charge of +1, with one unpaired electron and 97% of the atoms' spin on one Ce, it has 8 O at 2.25 to 2.32 Å.", "The defect's own relaxation in DD-RSH-CAM gained 0.01 eV at +2 and 0.18 eV at +1. With self-interaction taken out, the study in r²SCAN traps an electron 0.38 eV from the conduction-band bottom, at a charge of +1. Methods can differ by half an eV or more on such a carrier, even on one structure.", "The following capture's numbers are only for information, and aren't settled, since its level isn't. At a charge of +1 the defect can capture a hole from the valence-band top, which frees 3.49 eV. The atoms then move, by 1.3 amu^½ Å in mass-weighted distance, and give 1.02 eV to phonons, so the emission peaks at 2.47 eV. Of that relaxation, 0.31 eV is the correction for the cell's size, mostly for the ions' polarisation beyond it. The motion and its forces are only those within the cell. By the forces that set off that motion, the phonons' mean energy is 66 meV, and so the Huang–Rhys factor is 15. That makes the band 0.61 eV wide at half its height in the cold, and 0.66 eV at 300 K. The two states' parabolas cross 1.5 eV up, which is the classical barrier to capture without light. Any error in DD-RSH-CAM's gap passes into these energies.", "Much of the conduction-band bottom lies on Ce, whose 4f levels r²SCAN misplaces, so the defect's levels are less sure than usual.", "This defect has settled charges or levels only in r²SCAN, so no other functional confirms them.", "Across a series of dopants between the atoms in this crystal, r²SCAN, HSE06 and DD-RSH-CAM mostly agree on the trend of the levels that all three give as values. Among 6 dopants, 20 pairs of those levels have the same charges and lie at least 5% of the gap apart in some functional, and all three put 16 of these pairs in the same order. That leaves out any level that one of them doesn't settle, on which they may agree less."]}, "run_times": {"this_property": ["Our DFT code, r²SCAN DFPT permittivity and Born charges with their ground state (3 atoms, 7×7×7 k-mesh, 8×8×8 k-mesh for the field's response in a reduced basis, 12×12×12 k-mesh for the sum of the electric susceptibility): 22 s on 4 vCPUs (AMD EPYC).", "Our DFT code, RPA@r²SCAN dielectric matrix at one q-point with its ground state (3 atoms, 2×2×2 k-mesh, 361 empty bands, 150 eV screening cutoff): 4 s on 4 vCPUs (Intel Xeon).", "Our DFT code, DD-RSH-CAM single point (3 atoms, 6×6×6 k-mesh): 6 s on 16 vCPUs (AMD EPYC).", "Our DFT code, DD-RSH-CAM's screened stand-in single point with band energies (3 atoms, 6×6×6 k-mesh, bands at 4 k-points): 14 s on 16 vCPUs (AMD EPYC).", "Our DFT code, r²SCAN single point (3 atoms, 6×6×6 k-mesh): 2 s on 4 vCPUs (AMD EPYC).", "Our DFT code, HSE06 single point with band energies (3 atoms, 6×6×6 k-mesh, bands at 4 k-points): 15 s on 16 vCPUs (AMD EPYC).", "Our DFT code, r²SCAN single point with band energies (3 atoms, 432 k-points, bands at 4 k-points): 3 s on 4 vCPUs (AMD EPYC).", "Our DFT code, r²SCAN DFPT Γ-point phonons, permittivity and Born charges with their ground state (3 atoms, 7×7×7 k-mesh, 8×8×8 k-mesh for the field's response in a reduced basis, 12×12×12 k-mesh for the sum of the electric susceptibility): 41 s on 4 vCPUs (AMD EPYC).", "pydefect, finite-size charge corrections, 13 runs: 2 to 4 s each on 4 vCPUs, summing to 31 s.", "Its runs, timed or not, include those on the perfect crystal, and the semilocal search for the defect's structures."]}}